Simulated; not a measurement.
{"formula": "ScTaRh2Bi2", "space_group": "Pmn2_1", "property": "orbital make-up of the electronic states", "method": {"name": "r²SCAN, with Löwdin's projections of the states", "program": "our DFT code", "known_error": "In our tests on 61 crystals, our DFT code and VASP agreed within 0.05 eV on a centre and 1 point on a share nine times in ten, but another choice of orbitals often changes a share by 10 to 60% of itself, and typically moves a centre by 0.1 eV, or by 0.3 for an early metal's d and 0.7 for a metal's p."}, "notes": ["Our DFT code projects the states on free atoms' orbitals, made orthogonal by Löwdin's method, and our own script averages over energy, so counts and shares are approximate.", "A shell's centre is the mean energy of the middle 80% of its filled states, over all its element's atoms, and its marks are the means around their 10% and 90% points. Its count includes its share of the bonds, so a formally empty shell has one too.", "Energies are from the valence-band top, and states are counted down to −12 eV, or −17 for Sc 3d, Ta 5d, Bi 6s and Bi 6p. A shell may have gaps between its marks, so its centre is a mean and needn't be a level. Weight in a distant band can pull a mark far out, and the centre too.", "The shares of the highest filled and the lowest empty state are means over any states that are degenerate with them. Those within 0.3 eV can differ, since a flatter band nearby can outweigh that state.", "The rest of the states lies in shells that aren't named, such as most elements' outer s, or in no orbital, as between the atoms. Most metals' empty p shells aren't projected on, so their neighbours' counts and shares take in part of that weight.", "The d shell of Sc is wide enough to take in part of the neighbours' states, so its weight in the filled states can be too high.", "These states are calculated without spin–orbit coupling, which would split Bi 6p and Ta 5d.", "The remaining notes are on the crystal's structure and ground state.", "With spin–orbit coupling a gap in r²SCAN is usually too narrow, so it needn't be nearer the real one than the gap without."], "caution": "The crystal's structure or ground state is in some doubt; see the notes after the results.", "structure": {"cell": {"a": 4.478, "b": 8.965, "c": 6.335}, "sites": [["Sc", "2a", 0, 0.1235, 0], ["Ta", "2a", 0, 0.6227, 0.0236], ["Rh", "2a", 0, 0.3892, 0.2827], ["Rh", "2a", 0, 0.8582, 0.2442], ["Bi", "2a", 0, 0.1204, 0.4971], ["Bi", "2a", 0, 0.6322, 0.5308]], "relaxed_in": "r²SCAN", "starting_structure": "a calculated one from the Open Quantum Materials Database"}, "values": {"filled_shells": {"Sc 3d": {"electrons_per_atom": 1.8, "centre_eV": -2.0, "lower_mark_eV": -5.7, "upper_mark_eV": -0.5}, "Ta 5d": {"electrons_per_atom": 3.8, "centre_eV": -2.62, "lower_mark_eV": -5.3, "upper_mark_eV": -0.8}, "Rh 4d": {"electrons_per_atom": 8.4, "centre_eV": -3.05, "lower_mark_eV": -4.6, "upper_mark_eV": -1.5}, "Bi 6s": {"electrons_per_atom": 1.6, "centre_eV": -11.72, "lower_mark_eV": -12.2, "upper_mark_eV": -8.4}, "Bi 6p": {"electrons_per_atom": 3.6, "centre_eV": -3.5, "lower_mark_eV": -5.5, "upper_mark_eV": -1.0}}, "shares_within_0.3_eV_of_the_valence_band_top_percent": {"Sc 3d": 37, "Ta 5d": 28, "Bi 6p": 16, "Rh 4d": 13, "Bi 6s": 1, "the rest": 6}, "shares_within_0.3_eV_of_the_conduction_band_bottom_percent": {"Ta 5d": 39, "Rh 4d": 22, "Sc 3d": 15, "Bi 6p": 10, "Bi 6s": 6, "the rest": 9}, "shares_of_the_highest_filled_state_percent": {"Sc 3d": 43, "Ta 5d": 29, "Rh 4d": 12, "Bi 6p": 11, "the rest": 6}, "shares_of_the_lowest_empty_state_percent": {"Ta 5d": 69, "Rh 4d": 14, "Sc 3d": 7, "Bi 6p": 6, "Bi 6s": 2, "the rest": 2}}, "ground_state": {"method": "r²SCAN", "program": "our DFT code", "energy_above_hull_meV_per_atom": 3, "magnetic_order": "none"}, "notes_on_the_results": {"notes": ["The remaining notes are on the crystal's structure and ground state.", "Spin–orbit coupling narrows the gap in r²SCAN little, if at all. In our tests on such compounds of Pb, Bi or Po, that gap was typically 20 to 30% narrower than HSE06's, which may itself be too wide."]}, "run_times": {"this_property": ["Our DFT code, r²SCAN single point with density of states (12 atoms, 140 k-points, 819-point k-mesh for the density of states): 41 s on 16 vCPUs (AMD EPYC)."]}}